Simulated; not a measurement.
{"material": "amorphous Si₀.₆Al₀.₄O₁.₈ on InAs", "family": "amorphous insulators on silicon, germanium and other cubic channels", "design": {"channel": "InAs", "host": "Si", "guest": "Al", "share": 0.4, "nitrogen": 0}, "what": "one periodic stack of amorphous Si₀.₆Al₀.₄O₁.₈ and InAs(001), with two interfaces", "formula": "Al26In48As40O129Si39", "method": "A stack is periodic, with two abrupt interfaces on InAs(001), and has no native oxide, interlayer, hydrogen or fixed charge. Both of the channel's faces end in In. The insulator has just enough extra anions to take the electrons of the faces' cut bonds. The insulator was melted and quenched between the faces by the learned potential PET-MAD, with every mass set to 25 u, under restraints that keep the channel whole, its back bonds free of anions, the anions apart and the film unpolarised. Then r²SCAN relaxed it for up to about eight steps at one k-point, with the channel's inner planes held, and lined up the two sides by the potentials at their atoms. The insulator's edges are medians over 6 cells of the glass alone, which PET-MAD quenched and r²SCAN relaxed. They are from PBE0 with 1/ε∞ of exact exchange, in one snapshot of PET-MAD's zero-point and 300 K vibrations. The channel's edges are HSE06's at r²SCAN's lattice, with the valence edge raised as spin–orbit coupling raises r²SCAN's. The code is our DFT code, but for the channel's lattice and spin–orbit shift and the glass's ε∞, which are VASP's.", "check_against_measurements": {"summary": "This method failed its check, against internal photoemission from one group on 12 channels and photoemission from seven groups on silicon. Between channels, a change in the insulator's conduction edge over the channel's valence edge was 0.68 eV off (root mean square), where 0.5 was allowed and predicting no change gives 0.70. A change of insulator was 0.69 eV off for electrons, against 0.64, and 0.87 for holes, against 0.92. Without silica, both were about twice as far off as predicting no change. Against internal photoemission, the conduction edges of insulators other than silica lay 0.5 eV too low on silicon, on average, and 0.5 eV too high on germanium. Barriers for holes were 0.7 eV too high on average, and Al₂O₃'s and HfO₂'s on silicon 0.9 to 2.3 eV too high. Nine of the alloy channels weren't compared, SiGe among them. The channel's gap, which the barrier for electrons subtracts, is unchecked, as are the density, the permittivity and the bonds.", "properties": {}}, "caveats": ["The potential feels no long-range field, and it sets where the ions near the interface end up, and so the interface's dipole. Melting eight pairs again in r²SCAN moved their mean barriers by up to 0.7 eV, and the standard errors leave that out.", "A stack has a gap if r²SCAN gives it over 0.3 eV at its one k-point. The others are averaged in, and the mean is unsound if they are the majority.", "By our own rule, a cell is partly crystallised if its cations' strongest Bragg peak is over half a perfect crystal's. Glassy ones have 0.15 to 0.4 of it, and some lie between.", "The hybrid's gaps of these glasses can miss those of real films by about 2 eV either way. Silica's is 9.9 eV against a measured 8.9 (Afanas'ev and Stesmans, 2000)."], "this_stack": {"electron_barrier_ev": 3.964, "hole_barrier_ev": 4.506, "r2scan_gap_at_one_k_point_ev": 1.171}, "mean_of_all_stacks": {"electron_barrier_ev": 5.133, "hole_barrier_ev": 3.338, "percent_with_a_gap": 90.0}, "partly_crystallised": false, "strongest_bragg_peak_of_the_cations": 0.128, "mean_atom_of_the_channel_faces": {"bonds_to_insulator_anions": 2.5, "bonds_to_insulator_cations": 0.562, "bonds_along_the_face": 0.0, "share_with_under_four_bonds": 0.062}, "largest_force_left_ev_angstrom": 0.139, "quench_ps": 13.8, "structure_from_learned_potential": {"lattice_angstrom": [[12.219, 0.0, 0.0], [0.0, 12.219, 0.0], [0.0, 0.0, 33.934]], "sites_fractional": [["In", 0.025, 0.9925, 0.4601], ["In", 0.1973, 0.2407, 0.4462], ["In", 0.9873, 0.4864, 0.4372], ["In", 0.2753, 0.7641, 0.4591], ["In", 0.4817, 0.0075, 0.449], ["In", 0.7327, 0.2183, 0.4362], ["In", 0.5156, 0.4843, 0.4474], ["In", 0.7612, 0.7657, 0.4533], ["As", 0.1258, 0.3791, 0.3953], ["As", 0.3588, 0.1329, 0.4046], ["As", 0.1367, 0.8698, 0.4097], ["As", 0.3837, 0.6242, 0.41], ["As", 0.6253, 0.3652, 0.3968], ["As", 0.8911, 0.1041, 0.4082], ["As", 0.6242, 0.8809, 0.4089], ["As", 0.8731, 0.6379, 0.4039], ["In", 0.9936, 0.2427, 0.3587], ["In", 0.2478, 0.9973, 0.3606], ["In", 0.0074, 0.7553, 0.3613], ["In", 0.2629, 0.512, 0.3594], ["In", 0.4901, 0.2416, 0.3582], ["In", 0.7506, 0.995, 0.3609], ["In", 0.5044, 0.7493, 0.3627], ["In", 0.7533, 0.5047, 0.3597], ["As", 0.125, 0.125, 0.3151], ["As", 0.375, 0.375, 0.3151], ["As", 0.125, 0.625, 0.3151], ["As", 0.375, 0.875, 0.3151], ["As", 0.625, 0.125, 0.3151], ["As", 0.875, 0.375, 0.3151], ["As", 0.625, 0.625, 0.3151], ["As", 0.875, 0.875, 0.3151], ["In", 0.0, 0.0, 0.2701], ["In", 0.25, 0.25, 0.2701], ["In", 0.0, 0.5, 0.2701], ["In", 0.25, 0.75, 0.2701], ["In", 0.5, 0.0, 0.2701], ["In", 0.75, 0.25, 0.2701], ["In", 0.5, 0.5, 0.2701], ["In", 0.75, 0.75, 0.2701], ["As", 0.125, 0.375, 0.225], ["As", 0.375, 0.125, 0.225], ["As", 0.125, 0.875, 0.225], ["As", 0.375, 0.625, 0.225], ["As", 0.625, 0.375, 0.225], ["As", 0.875, 0.125, 0.225], ["As", 0.625, 0.875, 0.225], ["As", 0.875, 0.625, 0.225], ["In", 0.0, 0.25, 0.18], ["In", 0.25, 0.0, 0.18], ["In", 0.0, 0.75, 0.18], ["In", 0.25, 0.5, 0.18], ["In", 0.5, 0.25, 0.18], ["In", 0.75, 0.0, 0.18], ["In", 0.5, 0.75, 0.18], ["In", 0.75, 0.5, 0.18], ["As", 0.125, 0.125, 0.135], ["As", 0.375, 0.375, 0.135], ["As", 0.125, 0.625, 0.135], ["As", 0.375, 0.875, 0.135], ["As", 0.625, 0.125, 0.135], ["As", 0.875, 0.375, 0.135], ["As", 0.625, 0.625, 0.135], ["As", 0.875, 0.875, 0.135], ["In", 0.9967, 0.0014, 0.0937], ["In", 0.243, 0.2531, 0.0901], ["In", 0.9993, 0.4953, 0.0903], ["In", 0.2488, 0.753, 0.0912], ["In", 0.4892, 0.0078, 0.0887], ["In", 0.7421, 0.2639, 0.0927], ["In", 0.4955, 0.5053, 0.0916], ["In", 0.741, 0.7603, 0.0916], ["As", 0.0984, 0.353, 0.0436], ["As", 0.3646, 0.1365, 0.0441], ["As", 0.1188, 0.8809, 0.0487], ["As", 0.3748, 0.6315, 0.0468], ["As", 0.6216, 0.3868, 0.045], ["As", 0.8675, 0.1289, 0.0556], ["As", 0.6226, 0.8871, 0.0466], ["As", 0.8714, 0.6305, 0.0496], ["In", 0.9748, 0.2001, 0.996], ["In", 0.2284, 0.0123, 0.0033], ["In", 0.0074, 0.7446, 0.0082], ["In", 0.2539, 0.4741, 0.0179], ["In", 0.511, 0.2471, 0.0005], ["In", 0.7315, 0.0425, 0.0063], ["In", 0.4814, 0.7814, 0.0042], ["In", 0.706, 0.558, 0.0102], ["O", 0.0699, 0.4409, 0.6812], ["O", 0.1793, 0.0793, 0.4722], ["O", 0.1737, 0.4541, 0.9471], ["O", 0.6816, 0.7896, 0.672], ["O", 0.4288, 0.5923, 0.5943], ["Al", 0.3194, 0.9548, 0.6747], ["Al", 0.4162, 0.4138, 0.9472], ["O", 0.2374, 0.6098, 0.6683], ["O", 0.7351, 0.5928, 0.844], ["Al", 0.7569, 0.7364, 0.5672], ["O", 0.6648, 0.6779, 0.7755], ["O", 0.3952, 0.4132, 0.5589], ["O", 0.0185, 0.525, 0.6014], ["O", 0.4658, 0.913, 0.5633], ["Si", 0.8415, 0.9722, 0.5934], ["Si", 0.1017, 0.6633, 0.7574], ["O", 0.8285, 0.2107, 0.9643], ["O", 0.0368, 0.6499, 0.7979], ["O", 0.9589, 0.7258, 0.8743], ["O", 0.372, 0.0166, 0.63], ["O", 0.9039, 0.3466, 0.5274], ["O", 0.9878, 0.1804, 0.7615], ["Al", 0.4865, 0.1082, 0.6615], ["O", 0.7073, 0.237, 0.6068], ["Al", 0.0733, 0.0217, 0.5656], ["O", 0.7455, 0.3432, 0.8382], ["O", 0.4171, 0.7615, 0.9433], ["O", 0.217, 0.6557, 0.9245], ["Al", 0.0546, 0.7365, 0.8377], ["O", 0.863, 0.4499, 0.7131], ["O", 0.8965, 0.8394, 0.4782], ["O", 0.5761, 0.1749, 0.5488], ["O", 0.0123, 0.9737, 0.5205], ["Si", 0.2017, 0.7251, 0.6492], ["O", 0.5385, 0.3421, 0.9435], ["Al", 0.8158, 0.9186, 0.7589], ["O", 0.7044, 0.3201, 0.7344], ["Al", 0.9905, 0.9967, 0.8542], ["Si", 0.4132, 0.3388, 0.6802], ["O", 0.7149, 0.2889, 0.4957], ["Si", 0.5898, 0.7539, 0.6396], ["Al", 0.5869, 0.2296, 0.7359], ["O", 0.719, 0.7104, 0.517], ["O", 0.0701, 0.7404, 0.6613], ["Al", 0.5822, 0.2321, 0.5025], ["Al", 0.5625, 0.002, 0.7277], ["Si", 0.8669, 0.3339, 0.8575], ["O", 0.0477, 0.884, 0.8239], ["Al", 0.2045, 0.4721, 0.6681], ["Si", 0.7179, 0.3333, 0.7891], ["Si", 0.4423, 0.1287, 0.7955], ["O", 0.8922, 0.6039, 0.6551], ["O", 0.2368, 0.0419, 0.7033], ["O", 0.0906, 0.1015, 0.9684], ["Si", 0.6689, 0.5901, 0.5047], ["O", 0.4318, 0.5788, 0.7267], ["Si", 0.7133, 0.3687, 0.616], ["O", 0.7786, 0.2096, 0.7853], ["O", 0.1329, 0.3002, 0.8922], ["O", 0.2171, 0.5013, 0.8723], ["O", 0.7526, 0.9498, 0.7147], ["O", 0.2676, 0.8261, 0.6676], ["O", 0.2119, 0.5916, 0.7499], ["Al", 0.4689, 0.6636, 0.8287], ["O", 0.4395, 0.5515, 0.9423], ["Si", 0.903, 0.1797, 0.7971], ["O", 0.5821, 0.6806, 0.9011], ["O", 0.4757, 0.0825, 0.8372], ["O", 0.0907, 0.0854, 0.8777], ["O", 0.3445, 0.0649, 0.773], ["O", 0.7424, 0.8671, 0.7969], ["O", 0.8573, 0.9636, 0.9755], ["O", 0.289, 0.4548, 0.4856], ["Si", 0.9946, 0.4623, 0.7184], ["O", 0.0126, 0.5761, 0.9275], ["Al", 0.09, 0.0162, 0.9267], ["O", 0.8297, 0.4297, 0.6094], ["Al", 0.4817, 0.3807, 0.8153], ["Si", 0.2137, 0.399, 0.9044], ["O", 0.3965, 0.2564, 0.798], ["O", 0.3864, 0.6499, 0.8754], ["O", 0.4122, 0.8647, 0.477], ["O", 0.4484, 0.9968, 0.6962], ["O", 0.5436, 0.5352, 0.8161], ["O", 0.2847, 0.1521, 0.8761], ["O", 0.1742, 0.6402, 0.4786], ["O", 0.3563, 0.4431, 0.7797], ["O", 0.8412, 0.6332, 0.5809], ["Si", 0.8081, 0.3839, 0.4977], ["O", 0.424, 0.2353, 0.6527], ["O", 0.3793, 0.3778, 0.9949], ["O", 0.8853, 0.4568, 0.8752], ["O", 0.1684, 0.1176, 0.5515], ["O", 0.3528, 0.0434, 0.5161], ["O", 0.2082, 0.7159, 0.6008], ["Si", 0.4623, 0.6589, 0.9179], ["Si", 0.1651, 0.7981, 0.565], ["O", 0.642, 0.5218, 0.7107], ["O", 0.5068, 0.8565, 0.636], ["O", 0.9636, 0.9517, 0.9052], ["Al", 0.1181, 0.4465, 0.5833], ["O", 0.2146, 0.2226, 0.7488], ["O", 0.8167, 0.9287, 0.6381], ["O", 0.5481, 0.1113, 0.7661], ["O", 0.0672, 0.4638, 0.4956], ["O", 0.333, 0.3567, 0.9122], ["O", 0.4923, 0.3415, 0.4892], ["O", 0.8058, 0.6249, 0.9156], ["O", 0.6467, 0.6852, 0.9775], ["O", 0.8538, 0.3894, 0.4531], ["Si", 0.9625, 0.6899, 0.6799], ["O", 0.9451, 0.291, 0.8223], ["O", 0.5683, 0.8789, 0.7541], ["O", 0.3632, 0.906, 0.992], ["O", 0.3626, 0.6553, 0.7963], ["Si", 0.0691, 0.9062, 0.7743], ["O", 0.1454, 0.0124, 0.7727], ["O", 0.2022, 0.5332, 0.5501], ["O", 0.1498, 0.233, 0.8197], ["O", 0.76, 0.8431, 0.9189], ["Si", 0.773, 0.5258, 0.8822], ["Al", 0.3927, 0.066, 0.8764], ["O", 0.0525, 0.7578, 0.5443], ["Al", 0.3653, 0.3588, 0.5127], ["O", 0.5185, 0.357, 0.8649], ["Si", 0.7327, 0.4239, 0.7052], ["Al", 0.5152, 0.5009, 0.5704], ["Si", 0.6725, 0.5688, 0.8023], ["O", 0.5977, 0.1298, 0.697], ["O", 0.7363, 0.4686, 0.7815], ["Al", 0.3724, 0.9045, 0.5252], ["Si", 0.9353, 0.6802, 0.917], ["O", 0.8431, 0.859, 0.5642], ["O", 0.6458, 0.7351, 0.5979], ["O", 0.0096, 0.6142, 0.7221], ["Si", 0.6027, 0.3448, 0.9009], ["O", 0.7618, 0.4985, 0.5138], ["O", 0.9527, 0.0379, 0.5926], ["Si", 0.7847, 0.8669, 0.6781], ["O", 0.6183, 0.4309, 0.5935], ["O", 0.4566, 0.2954, 0.7245], ["O", 0.5953, 0.1315, 0.4656], ["O", 0.1268, 0.617, 0.9943], ["Si", 0.2479, 0.6299, 0.8784], ["Al", 0.3315, 0.3172, 0.7528], ["O", 0.8808, 0.2434, 0.8916], ["O", 0.5462, 0.7802, 0.8248], ["Si", 0.7887, 0.1855, 0.9197], ["O", 0.4074, 0.9623, 0.9071], ["O", 0.0526, 0.2538, 0.4805], ["O", 0.7384, 0.0417, 0.5768], ["O", 0.0991, 0.3321, 0.5555], ["O", 0.0474, 0.4053, 0.7567], ["O", 0.531, 0.6542, 0.6624], ["O", 0.6454, 0.6021, 0.4579], ["Si", 0.8934, 0.5467, 0.6099], ["Si", 0.8381, 0.9449, 0.9293], ["Si", 0.2339, 0.0838, 0.7473], ["O", 0.9518, 0.929, 0.7569], ["Si", 0.032, 0.3371, 0.5154], ["O", 0.7827, 0.0553, 0.9108], ["Si", 0.1883, 0.5288, 0.5014], ["O", 0.557, 0.5544, 0.5251], ["Si", 0.6477, 0.1354, 0.5852], ["Al", 0.3395, 0.8882, 0.9413], ["O", 0.6828, 0.4541, 0.9052], ["Si", 0.3415, 0.571, 0.7616], ["O", 0.4777, 0.4473, 0.6674], ["Al", 0.9514, 0.8431, 0.5256], ["O", 0.1993, 0.933, 0.9408], ["O", 0.9457, 0.7634, 0.9528], ["Si", 0.4716, 0.9547, 0.6069], ["O", 0.1472, 0.9145, 0.586], ["Si", 0.5218, 0.5539, 0.6919], ["Si", 0.6256, 0.8058, 0.7878], ["O", 0.5859, 0.3141, 0.7884], ["O", 0.6003, 0.1171, 0.9843], ["O", 0.2282, 0.4421, 0.6176], ["O", 0.9063, 0.0701, 0.8238], ["Si", 0.1298, 0.5806, 0.9491], ["O", 0.8839, 0.7884, 0.6956], ["O", 0.1223, 0.7962, 0.7543], ["O", 0.7037, 0.3707, 0.6637], ["O", 0.2619, 0.8124, 0.5306], ["Al", 0.3155, 0.5179, 0.5846], ["Si", 0.2437, 0.116, 0.5135], ["O", 0.293, 0.3809, 0.6979], ["Al", 0.6928, 0.723, 0.9297], ["O", 0.6734, 0.2339, 0.9044], ["Si", 0.1667, 0.1959, 0.8639], ["Al", 0.0883, 0.2746, 0.7749], ["O", 0.2869, 0.2412, 0.5028], ["O", 0.1891, 0.7171, 0.852], ["O", 0.5604, 0.0645, 0.6157]]}, "structure_after_r2scan": {"lattice_angstrom": [[12.219, 0.0, 0.0], [0.0, 12.219, 0.0], [0.0, 0.0, 33.934]], "sites_fractional": [["In", 0.0246, 0.9912, 0.4593], ["In", 0.197, 0.2395, 0.4452], ["In", 0.9892, 0.4902, 0.4363], ["In", 0.2764, 0.7601, 0.4562], ["In", 0.4786, 0.0089, 0.4494], ["In", 0.7338, 0.2195, 0.4339], ["In", 0.5152, 0.4864, 0.4497], ["In", 0.7619, 0.7678, 0.4514], ["As", 0.126, 0.3796, 0.3949], ["As", 0.3595, 0.1346, 0.4042], ["As", 0.1372, 0.8695, 0.4089], ["As", 0.3871, 0.6225, 0.409], ["As", 0.6234, 0.3691, 0.3975], ["As", 0.8922, 0.1037, 0.4076], ["As", 0.6235, 0.8837, 0.4087], ["As", 0.8745, 0.6396, 0.4028], ["In", 0.9936, 0.2436, 0.3589], ["In", 0.2487, 0.9983, 0.3608], ["In", 0.009, 0.7562, 0.3608], ["In", 0.2629, 0.5116, 0.3594], ["In", 0.4914, 0.2436, 0.3584], ["In", 0.7508, 0.9957, 0.3608], ["In", 0.5062, 0.7509, 0.3626], ["In", 0.7534, 0.5047, 0.3602], ["As", 0.125, 0.125, 0.3151], ["As", 0.375, 0.375, 0.3151], ["As", 0.125, 0.625, 0.3151], ["As", 0.375, 0.875, 0.3151], ["As", 0.625, 0.125, 0.3151], ["As", 0.875, 0.375, 0.3151], ["As", 0.625, 0.625, 0.3151], ["As", 0.875, 0.875, 0.3151], ["In", 0.0, 0.0, 0.2701], ["In", 0.25, 0.25, 0.2701], ["In", 0.0, 0.5, 0.2701], ["In", 0.25, 0.75, 0.2701], ["In", 0.5, 0.0, 0.2701], ["In", 0.75, 0.25, 0.2701], ["In", 0.5, 0.5, 0.2701], ["In", 0.75, 0.75, 0.2701], ["As", 0.125, 0.375, 0.225], ["As", 0.375, 0.125, 0.225], ["As", 0.125, 0.875, 0.225], ["As", 0.375, 0.625, 0.225], ["As", 0.625, 0.375, 0.225], ["As", 0.875, 0.125, 0.225], ["As", 0.625, 0.875, 0.225], ["As", 0.875, 0.625, 0.225], ["In", 0.0, 0.25, 0.18], ["In", 0.25, 0.0, 0.18], ["In", 0.0, 0.75, 0.18], ["In", 0.25, 0.5, 0.18], ["In", 0.5, 0.25, 0.18], ["In", 0.75, 0.0, 0.18], ["In", 0.5, 0.75, 0.18], ["In", 0.75, 0.5, 0.18], ["As", 0.125, 0.125, 0.135], ["As", 0.375, 0.375, 0.135], ["As", 0.125, 0.625, 0.135], ["As", 0.375, 0.875, 0.135], ["As", 0.625, 0.125, 0.135], ["As", 0.875, 0.375, 0.135], ["As", 0.625, 0.625, 0.135], ["As", 0.875, 0.875, 0.135], ["In", 0.995, 0.0028, 0.0926], ["In", 0.2426, 0.2532, 0.0894], ["In", 0.999, 0.4949, 0.0893], ["In", 0.2479, 0.753, 0.0903], ["In", 0.4896, 0.0073, 0.0882], ["In", 0.7417, 0.265, 0.0913], ["In", 0.4943, 0.5066, 0.0906], ["In", 0.7421, 0.7592, 0.0906], ["As", 0.0953, 0.3497, 0.0417], ["As", 0.3657, 0.1371, 0.0427], ["As", 0.1167, 0.8811, 0.047], ["As", 0.37, 0.6286, 0.0443], ["As", 0.6207, 0.3894, 0.0428], ["As", 0.8617, 0.1258, 0.0528], ["As", 0.6202, 0.8846, 0.0445], ["As", 0.8697, 0.6286, 0.0472], ["In", 0.9719, 0.195, 0.9933], ["In", 0.2265, 0.0136, 0.0018], ["In", 0.0057, 0.7437, 0.006], ["In", 0.2495, 0.4705, 0.0143], ["In", 0.5092, 0.2508, 0.9979], ["In", 0.7235, 0.04, 0.0032], ["In", 0.4747, 0.7808, 0.0025], ["In", 0.7038, 0.56, 0.0062], ["O", 0.0749, 0.4447, 0.6777], ["O", 0.1803, 0.0757, 0.4704], ["O", 0.1728, 0.4563, 0.9429], ["O", 0.6863, 0.7893, 0.6706], ["O", 0.4369, 0.5947, 0.5883], ["Al", 0.3238, 0.9565, 0.671], ["Al", 0.4172, 0.4193, 0.9433], ["O", 0.2484, 0.6094, 0.6663], ["O", 0.7388, 0.5973, 0.8396], ["Al", 0.7602, 0.7352, 0.5654], ["O", 0.6682, 0.6819, 0.7716], ["O", 0.3977, 0.4121, 0.5567], ["O", 0.0246, 0.5243, 0.5974], ["O", 0.4716, 0.9142, 0.5603], ["Si", 0.8457, 0.9716, 0.591], ["Si", 0.1049, 0.664, 0.755], ["O", 0.8316, 0.2169, 0.9594], ["O", 0.0396, 0.6519, 0.7953], ["O", 0.9608, 0.7318, 0.8712], ["O", 0.3772, 0.0176, 0.6263], ["O", 0.9055, 0.3463, 0.5253], ["O", 0.991, 0.1823, 0.7574], ["Al", 0.4912, 0.1102, 0.6584], ["O", 0.7132, 0.2384, 0.6033], ["Al", 0.079, 0.0157, 0.5647], ["O", 0.7485, 0.3471, 0.8332], ["O", 0.4177, 0.7689, 0.9388], ["O", 0.2172, 0.6575, 0.9213], ["Al", 0.0571, 0.7403, 0.8349], ["O", 0.8669, 0.452, 0.7088], ["O", 0.899, 0.8369, 0.4771], ["O", 0.58, 0.1722, 0.5465], ["O", 0.0186, 0.9673, 0.5196], ["Si", 0.2104, 0.7234, 0.6469], ["O", 0.5395, 0.3478, 0.9394], ["Al", 0.8189, 0.9236, 0.7573], ["O", 0.7069, 0.3237, 0.7297], ["Al", 0.9923, 0.0001, 0.8503], ["Si", 0.4179, 0.3401, 0.677], ["O", 0.7166, 0.2901, 0.4935], ["Si", 0.5948, 0.7552, 0.6381], ["Al", 0.5906, 0.2315, 0.733], ["O", 0.7174, 0.7107, 0.5159], ["O", 0.0788, 0.7375, 0.6588], ["Al", 0.5851, 0.2308, 0.5005], ["Al", 0.5646, 0.005, 0.7247], ["Si", 0.8693, 0.3383, 0.8529], ["O", 0.0504, 0.887, 0.8203], ["Al", 0.2103, 0.4734, 0.6655], ["Si", 0.7212, 0.3377, 0.7845], ["Si", 0.4437, 0.1276, 0.792], ["O", 0.8995, 0.6047, 0.6512], ["O", 0.239, 0.0426, 0.6989], ["O", 0.0896, 0.0989, 0.9654], ["Si", 0.6729, 0.5913, 0.5009], ["O", 0.4355, 0.5794, 0.7244], ["Si", 0.7186, 0.3708, 0.6117], ["O", 0.782, 0.2137, 0.7802], ["O", 0.1362, 0.3032, 0.8878], ["O", 0.2128, 0.5068, 0.8678], ["O", 0.7598, 0.9512, 0.7121], ["O", 0.276, 0.8262, 0.6641], ["O", 0.2143, 0.5912, 0.747], ["Al", 0.4716, 0.6644, 0.826], ["O", 0.4422, 0.5578, 0.9402], ["Si", 0.9058, 0.1833, 0.7929], ["O", 0.5821, 0.6854, 0.8969], ["O", 0.4752, 0.0781, 0.8335], ["O", 0.0941, 0.0875, 0.8737], ["O", 0.3478, 0.0649, 0.7682], ["O", 0.7439, 0.8709, 0.7945], ["O", 0.8541, 0.9715, 0.9712], ["O", 0.2905, 0.4486, 0.4834], ["Si", 0.9985, 0.4644, 0.7148], ["O", 0.0122, 0.5799, 0.9234], ["Al", 0.0919, 0.0168, 0.923], ["O", 0.8358, 0.4302, 0.6055], ["Al", 0.4845, 0.3807, 0.8114], ["Si", 0.2141, 0.4045, 0.8999], ["O", 0.3999, 0.2557, 0.7943], ["O", 0.3871, 0.6509, 0.8724], ["O", 0.4148, 0.857, 0.4744], ["O", 0.4513, 0.9999, 0.6929], ["O", 0.5473, 0.5377, 0.8121], ["O", 0.2893, 0.1568, 0.8718], ["O", 0.1752, 0.6344, 0.4749], ["O", 0.3595, 0.4425, 0.7763], ["O", 0.8478, 0.6327, 0.5768], ["Si", 0.8109, 0.384, 0.4952], ["O", 0.4302, 0.2375, 0.649], ["O", 0.375, 0.3765, 0.9896], ["O", 0.887, 0.4612, 0.8706], ["O", 0.1794, 0.1057, 0.5503], ["O", 0.3599, 0.0376, 0.5103], ["O", 0.2157, 0.7098, 0.5986], ["Si", 0.4631, 0.6642, 0.9149], ["Si", 0.1688, 0.7928, 0.5636], ["O", 0.6462, 0.526, 0.7065], ["O", 0.5148, 0.8596, 0.6332], ["O", 0.9638, 0.9563, 0.9012], ["Al", 0.1248, 0.4444, 0.5809], ["O", 0.2178, 0.2228, 0.7447], ["O", 0.8162, 0.9299, 0.6354], ["O", 0.551, 0.1131, 0.7631], ["O", 0.0698, 0.4607, 0.4944], ["O", 0.3362, 0.3685, 0.9061], ["O", 0.4919, 0.3362, 0.4879], ["O", 0.8067, 0.63, 0.9113], ["O", 0.6481, 0.6895, 0.9733], ["O", 0.8567, 0.3888, 0.4507], ["Si", 0.9689, 0.69, 0.6766], ["O", 0.9475, 0.2953, 0.8176], ["O", 0.5719, 0.8817, 0.7504], ["O", 0.36, 0.9073, 0.9901], ["O", 0.3645, 0.6545, 0.7939], ["Si", 0.0725, 0.9069, 0.7709], ["O", 0.1481, 0.0134, 0.7686], ["O", 0.2075, 0.5314, 0.5475], ["O", 0.1524, 0.2339, 0.8157], ["O", 0.7608, 0.8479, 0.9144], ["Si", 0.7752, 0.5309, 0.8781], ["Al", 0.3994, 0.0743, 0.8749], ["O", 0.0571, 0.7519, 0.5425], ["Al", 0.3655, 0.3529, 0.5115], ["O", 0.5216, 0.3578, 0.8605], ["Si", 0.7363, 0.4275, 0.7009], ["Al", 0.5189, 0.4986, 0.5651], ["Si", 0.6754, 0.5725, 0.7982], ["O", 0.6018, 0.1311, 0.6942], ["O", 0.739, 0.4728, 0.7768], ["Al", 0.377, 0.8982, 0.5227], ["Si", 0.9358, 0.6854, 0.9138], ["O", 0.8473, 0.8574, 0.5625], ["O", 0.6514, 0.7323, 0.5968], ["O", 0.0132, 0.6151, 0.7193], ["Si", 0.604, 0.3494, 0.8972], ["O", 0.7663, 0.5009, 0.5101], ["O", 0.9575, 0.0364, 0.5908], ["Si", 0.7898, 0.8674, 0.6758], ["O", 0.6255, 0.4314, 0.5873], ["O", 0.4603, 0.2954, 0.721], ["O", 0.5973, 0.1315, 0.4632], ["O", 0.1243, 0.6171, 0.9909], ["Si", 0.2482, 0.6339, 0.8752], ["Al", 0.3348, 0.3168, 0.7493], ["O", 0.8823, 0.247, 0.8865], ["O", 0.5466, 0.7819, 0.8207], ["Si", 0.791, 0.1904, 0.9154], ["O", 0.4173, 0.9814, 0.9095], ["O", 0.0531, 0.2499, 0.4797], ["O", 0.7444, 0.0423, 0.5733], ["O", 0.103, 0.3291, 0.5538], ["O", 0.0511, 0.4061, 0.7528], ["O", 0.5302, 0.6578, 0.66], ["O", 0.6517, 0.607, 0.4543], ["Si", 0.8999, 0.5469, 0.6062], ["Si", 0.8375, 0.9508, 0.9249], ["Si", 0.2364, 0.0841, 0.743], ["O", 0.9549, 0.9266, 0.7533], ["Si", 0.034, 0.3351, 0.5141], ["O", 0.7838, 0.0607, 0.9055], ["Si", 0.1912, 0.5252, 0.4991], ["O", 0.5573, 0.547, 0.5176], ["Si", 0.6539, 0.1354, 0.5825], ["Al", 0.3429, 0.8969, 0.9388], ["O", 0.6837, 0.4593, 0.9003], ["Si", 0.3441, 0.5712, 0.759], ["O", 0.4811, 0.4496, 0.6643], ["Al", 0.9558, 0.8378, 0.5243], ["O", 0.2023, 0.9342, 0.935], ["O", 0.9454, 0.7667, 0.9501], ["Si", 0.478, 0.9562, 0.6039], ["O", 0.1479, 0.9066, 0.586], ["Si", 0.5243, 0.5563, 0.6892], ["Si", 0.6279, 0.8087, 0.7845], ["O", 0.5892, 0.317, 0.7837], ["O", 0.6006, 0.1242, 0.979], ["O", 0.235, 0.4437, 0.6151], ["O", 0.9086, 0.0727, 0.8192], ["Si", 0.1287, 0.5829, 0.9455], ["O", 0.8912, 0.7894, 0.691], ["O", 0.1264, 0.7966, 0.7512], ["O", 0.7058, 0.3766, 0.6591], ["O", 0.2647, 0.81, 0.5294], ["Al", 0.3213, 0.5207, 0.582], ["Si", 0.2485, 0.1092, 0.5109], ["O", 0.2974, 0.3807, 0.6948], ["Al", 0.6931, 0.7279, 0.9257], ["O", 0.6759, 0.2396, 0.9002], ["Si", 0.17, 0.1981, 0.8601], ["Al", 0.0916, 0.2757, 0.7709], ["O", 0.2878, 0.2358, 0.5015], ["O", 0.1921, 0.7233, 0.8488], ["O", 0.5669, 0.0654, 0.6131]]}, "definitions": "The barrier for holes is the channel's valence edge less the insulator's, and that for electrons is the insulator's conduction edge less the channel's. By our own rule, the glass's valence edge passes over one filled level for every 20 anions, which in oxides usually puts it 0.2 to 0.7 eV under the highest, and with nitrogen can put it further. Its conduction edge passes over up to as many empty levels that are spread over fewer than ten atoms.", "run_times": ["r²SCAN and HSE06 on the channel's crystal in our DFT code (8 atoms): 52 s on 16 vCPUs (AMD EPYC).", "melt, quench and vibrations of the glass with PET-MAD, 6 runs (112 atoms): 2,626 to 3,510 s each on 4 vCPUs (AMD EPYC).", "r²SCAN relaxation of the glass in our DFT code, 6 runs (112 atoms): 91 to 248 s each on 16 vCPUs (AMD EPYC, Intel Xeon).", "levels of the glass in our DFT code, once with HSE06 and twice with dielectric-dependent PBE0, 6 runs (112 atoms): 170 to 353 s each on 16 vCPUs (AMD EPYC, Intel Xeon).", "melt and quench of the insulator on the channel with PET-MAD, 10 runs (282 atoms): 1,444 to 2,206 s each on 16 vCPUs (AMD EPYC).", "r²SCAN relaxation of the stack in our DFT code, 10 runs (282 atoms): 277 to 1,041 s each on 16 vCPUs (AMD EPYC, Intel Xeon)."]}